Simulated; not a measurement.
{"material": "amorphous B₆₉Mg₃₁ oxide", "family": "silicate glasses and oxynitrides", "design": {"base": "B", "second": "Mg", "second_percent": 31, "third": null, "third_percent": 0, "fourth": null, "fourth_percent": 0, "nitrogen": 0}, "nominal_atomic_percent": {"B": 29.42, "Mg": 13.22, "O": 57.36}, "method": "One cell of this glass, which learned potentials quenched from the melt and DFT then relaxed. One cell's values scatter about the glass's. Springs kept the hot anions from pairing. So fast a quench leaves more disorder than a real glass has, and the composition may really crystallise or unmix. VASP then calculated the cells in r²SCAN+rVV10 at one k-point, without spin. A cell counts as relaxed if no force is over 0.15 eV/Å. A learned potential proposes how the ions follow a strain or a field, and directions in which it slides are pinned. That can leave one cell's modulus a fifth too high. The moduli are Voigt's averages, an upper bound. Neighbours are counted within 1.32 times the cation's usual distance to its three nearest anions, and their means are over the cations. The mean bond length averages each kind of bond's median. The formation energy is from the elements' crystals and molecules, whose runs had their own cutoff and k-meshes, with no correction. The electrons' responses are plain r²SCAN's. The spectrum is of independent electrons on a finer mesh, with the empty bands raised by HSE06's shift. Tauc's line is fitted where α is 30,000 to 200,000 per cm, and no gap is given where it ends well below the cells' lowest transitions. The index is at 633 nm, from ε∞ in a finite field, with that spectrum's dispersion.", "check_against_measurements": {"summary": "Against measurements on dense films and bulk glasses of oxides and oxynitrides, this method's mean error, and its root-mean-square error in a change, were: density 1% low and 5% (45 cases); Young's modulus 18% low and 21% (29 cases); index 1% high and 3% (34 cases); dielectric constant κ 3% low and 37% (76 cases); Tauc gap 13% low and 23% (31 cases, and 1 with no value). Over amorphous materials of all sorts, they were 1% high and 2% for 50 bond lengths, and 1% high and 13% for 53 coordination numbers. No formation energy or thermal conductivity was compared.", "properties": {"density": {"bar": "met", "least_change_taken_as_resolved": "12%"}, "Young's modulus": {"bar": "missed, with an error in a change of 21% (23% among films), against a bar of 11% and 64% for predicting no change", "least_change_taken_as_resolved": "26%"}, "refractive index": {"bar": "missed, with an error in a change of 4.1% among films, against a bar of 3.5% and 19% for predicting no change", "least_change_taken_as_resolved": "7%"}, "dielectric constant κ": {"bar": "missed, with an error in a change of 37% (45% among films), against a bar of 15% and 90% for predicting no change", "least_change_taken_as_resolved": "57%"}, "Tauc gap": {"bar": "missed, with an error in a change of 23%, against a bar of 9% and 39% for predicting no change", "least_change_taken_as_resolved": "26%"}, "mean bond length": {"bar": "missed, with an error in a change of 2.7% among films, against a bar of 2% and 22% for predicting no change", "least_change_taken_as_resolved": "4%"}, "mean coordination number": {"bar": "missed, with an error in a change of 13% (15% among films), against a bar of 10% and 69% for predicting no change", "least_change_taken_as_resolved": "17%"}}}, "atoms_in_the_cell": {"B": 30, "Mg": 14, "O": 59}, "density_g_per_cm3": 2.33, "youngs_modulus_gpa": 68.334, "mean_coordination": 3.75, "mean_bond_length_angstrom": 1.674, "formation_energy_ev_per_atom": -2.662, "static_dielectric_constant": 5.499, "refractive_index": 1.546, "tauc_gap_ev": 7.008, "bulk_modulus_gpa": 55.473, "shear_modulus_gpa": 26.39, "electronic_dielectric_constant": 2.359, "hse06_gap_between_levels_at_gamma_ev": 6.162, "failures": [], "structure_from_the_learned_potential": {"cubic_cell_side_angstrom": 10.487, "positions_angstrom": {"B": [[10.435, 2.068, 3.595], [2.342, 4.765, 1.23], [8.138, 10.236, 5.417], [3.399, 6.51, 2.887], [3.165, 7.838, 9.572], [7.033, 6.649, 8.875], [0.892, 7.702, 2.852], [2.544, 3.545, 5.984], [10.196, 9.198, 8.935], [4.094, 8.979, 2.973], [9.708, 3.988, 5.112], [6.389, 9.077, 9.197], [9.387, 6.279, 4.009], [3.559, 6.607, 7.546], [7.072, 0.322, 7.707], [5.43, 2.038, 2.581], [0.355, 10.216, 3.079], [9.962, 1.24, 8.865], [6.945, 9.914, 0.957], [7.122, 5.607, 1.937], [1.082, 8.23, 0.317], [0.751, 7.723, 7.149], [4.715, 6.133, 5.194], [4.889, 2.761, 6.267], [6.474, 4.333, 8.863], [6.978, 5.907, 4.345], [2.956, 1.179, 6.285], [8.532, 3.869, 10.075], [3.111, 9.37, 0.891], [1.406, 5.404, 7.986]], "Mg": [[5.591, 0.1, 4.993], [4.724, 4.313, 0.59], [2.165, 6.142, 5.117], [8.453, 8.868, 3.167], [9.693, 4.354, 1.946], [9.435, 5.116, 7.973], [9.407, 6.698, 0.165], [7.96, 2.574, 7.096], [9.288, 1.231, 1.095], [5.568, 7.618, 0.909], [6.545, 1.912, 10.364], [0.33, 1.022, 6.084], [0.957, 3.555, 10.127], [2.313, 9.129, 4.972]], "O": [[4.169, 9.319, 4.266], [1.17, 9.127, 3.335], [6.654, 9.503, 7.944], [2.277, 0.036, 6.237], [10.3, 8.389, 10.046], [0.479, 6.462, 7.699], [6.156, 5.727, 0.991], [5.644, 3.542, 9.503], [1.482, 7.74, 6.034], [3.767, 9.904, 1.981], [7.886, 3.965, 8.772], [0.625, 7.509, 1.467], [6.15, 9.918, 10.246], [1.94, 7.422, 9.885], [3.97, 5.855, 4.09], [1.052, 4.67, 1.54], [2.832, 3.982, 0.217], [8.431, 5.943, 1.75], [6.186, 5.633, 8.488], [3.348, 5.59, 1.791], [8.148, 6.623, 4.496], [9.032, 4.21, 6.236], [9.608, 4.688, 10.23], [7.287, 9.617, 4.549], [9.826, 1.757, 7.633], [8.066, 3.086, 0.545], [0.735, 0.92, 3.738], [3.92, 3.733, 6.02], [0.253, 8.866, 7.721], [1.653, 4.44, 5.607], [0.82, 4.286, 8.343], [5.563, 1.542, 3.709], [10.11, 7.347, 3.584], [5.271, 2.57, 1.445], [3.886, 8.589, 0.022], [10.396, 1.871, 9.995], [3.984, 6.669, 6.247], [8.36, 6.639, 8.863], [6.141, 3.019, 6.487], [2.074, 6.994, 3.372], [9.841, 4.955, 4.056], [7.395, 0.579, 6.36], [7.427, 0.635, 1.225], [6.359, 7.736, 9.483], [9.566, 10.377, 9.117], [4.344, 1.367, 6.23], [2.104, 2.268, 6.337], [7.146, 1.315, 8.564], [9.946, 2.493, 2.447], [1.792, 9.47, 0.663], [9.754, 10.127, 2.309], [10.15, 2.682, 4.814], [4.279, 7.666, 2.507], [7.077, 8.746, 1.642], [2.757, 5.591, 7.932], [6.054, 6.092, 5.323], [3.833, 7.63, 8.397], [9.453, 10.233, 5.373], [6.714, 5.187, 3.221]]}}, "structure_relaxed_by_dft": {"cubic_cell_side_angstrom": 10.466, "positions_angstrom": {"B": [[10.426, 2.074, 3.594], [2.355, 4.76, 1.206], [8.141, 10.224, 5.396], [3.409, 6.493, 2.868], [3.164, 7.815, 9.545], [7.008, 6.635, 8.855], [0.899, 7.695, 2.839], [2.532, 3.546, 5.978], [10.147, 9.176, 8.91], [4.106, 8.969, 2.978], [9.708, 3.992, 5.111], [6.356, 9.065, 9.176], [9.372, 6.278, 3.996], [3.556, 6.592, 7.513], [7.052, 0.33, 7.685], [5.43, 2.05, 2.599], [0.366, 10.208, 3.066], [9.926, 1.238, 8.857], [6.909, 9.894, 0.965], [7.123, 5.569, 1.937], [1.074, 8.215, 0.302], [0.733, 7.711, 7.121], [4.701, 6.086, 5.172], [4.891, 2.78, 6.274], [6.452, 4.313, 8.822], [6.968, 5.859, 4.338], [2.966, 1.178, 6.3], [8.508, 3.845, 10.064], [3.107, 9.347, 0.89], [1.395, 5.387, 7.959]], "Mg": [[5.592, 0.103, 5.004], [4.72, 4.302, 0.585], [2.157, 6.137, 5.088], [8.43, 8.853, 3.135], [9.71, 4.362, 1.959], [9.409, 5.112, 7.964], [9.386, 6.679, 0.17], [7.959, 2.578, 7.089], [9.227, 1.253, 1.114], [5.561, 7.575, 0.916], [6.499, 1.894, 10.343], [0.342, 1.039, 6.079], [0.962, 3.536, 10.112], [2.314, 9.134, 4.972]], "O": [[4.17, 9.318, 4.273], [1.182, 9.116, 3.32], [6.611, 9.492, 7.914], [2.291, 0.03, 6.271], [10.263, 8.364, 10.019], [0.464, 6.444, 7.664], [6.162, 5.695, 0.982], [5.624, 3.525, 9.476], [1.48, 7.731, 6.012], [3.762, 9.885, 1.98], [7.873, 3.962, 8.752], [0.626, 7.489, 1.455], [6.125, 9.917, 10.222], [1.931, 7.409, 9.843], [3.958, 5.804, 4.061], [1.074, 4.66, 1.552], [2.833, 3.97, 0.189], [8.431, 5.93, 1.77], [6.161, 5.62, 8.454], [3.368, 5.6, 1.742], [8.124, 6.602, 4.476], [9.018, 4.219, 6.226], [9.586, 4.665, 10.244], [7.286, 9.604, 4.528], [9.805, 1.756, 7.621], [8.027, 3.048, 0.537], [0.76, 0.932, 3.726], [3.911, 3.739, 6.001], [0.221, 8.848, 7.693], [1.634, 4.443, 5.61], [0.804, 4.275, 8.337], [5.57, 1.551, 3.727], [10.089, 7.35, 3.573], [5.249, 2.575, 1.46], [3.884, 8.539, 0.04], [10.358, 1.869, 9.991], [3.971, 6.648, 6.211], [8.339, 6.621, 8.858], [6.138, 3.052, 6.516], [2.08, 6.978, 3.348], [9.843, 4.957, 4.051], [7.387, 0.596, 6.339], [7.373, 0.637, 1.263], [6.338, 7.725, 9.47], [9.52, 10.355, 9.107], [4.355, 1.379, 6.24], [2.105, 2.267, 6.338], [7.141, 1.317, 8.552], [9.917, 2.504, 2.453], [1.788, 9.46, 0.641], [9.732, 10.128, 2.309], [10.143, 2.682, 4.819], [4.302, 7.651, 2.521], [7.057, 8.712, 1.632], [2.745, 5.584, 7.904], [6.041, 6.033, 5.315], [3.832, 7.619, 8.365], [9.46, 10.229, 5.362], [6.716, 5.125, 3.216]]}}, "run_times": ["melt and quench on the learned potential PET-MAD-S 1.6 (with VASP's single points, to correct its pressure), 6 runs (101 to 103 atoms): 3,315 to 6,963 s each on 4 vCPUs (AMD EPYC).", "r²SCAN+rVV10 relaxation in VASP, 6 runs (101 to 103 atoms): 221 to 2,134 s each on 16 vCPUs (AMD EPYC).", "r²SCAN response to a field in VASP, 4 runs (101 to 103 atoms): 800 to 1,010 s each on 16 vCPUs (AMD EPYC, Intel Xeon).", "r²SCAN+rVV10 force constants in VASP, 4 runs (101 to 103 atoms): 411 to 569 s each on 16 vCPUs (AMD EPYC, Intel Xeon).", "r²SCAN+rVV10 elastic constants in VASP, 6 runs (101 to 103 atoms): 339 to 780 s each on 16 vCPUs (AMD EPYC, Intel Xeon).", "HSE06 levels in VASP, 4 runs (101 to 103 atoms): 109 to 197 s each on 16 vCPUs (AMD EPYC).", "r²SCAN optical spectrum in VASP, 4 runs (101 to 103 atoms): 386 to 818 s each on 16 vCPUs (AMD EPYC, Intel Xeon).", "r²SCAN response to a field in VASP (again, by damped steps, as the Born charges had missed their sum rule) (103 atoms): 845 s on 16 vCPUs (Intel Xeon)."]}